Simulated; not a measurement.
{"formula": "K3MnO4", "space_group": "I-42m", "property": "electric field gradients and quadrupole couplings", "method": {"name": "r²SCAN+U (U = 1.7 eV on Mn)", "program": "dft", "known_error": "In our tests on 74 crystals, none a known magnet or with a U, 83 quadrupole couplings lay typically 10% from the measured ones, but small ones can be far off, and in four salts with nearly degenerate d orbitals Fe's Mössbauer splittings were mostly 1.6 to 3 times too large."}, "notes": ["The gradients are for atoms at rest. Vzz is the tensor's principal value of largest size. A coupling is the size of eQVzz/h, for the isotope's tabulated quadrupole moment Q (Stone, IAEA, INDC(NDS)-0833, 2021). A site's number counts its element's sites in the structure's order.", "The gradients are those of the magnetic state, whose order, uneven filling of the orbitals or slight distortion can give a site a gradient or an asymmetry that the structure's symmetry forbids. Where it makes a site's atoms differ, the largest is given. An NQR line leaves out the hyperfine field of that order, which would split it.", "The remaining notes are on the crystal's structure and ground state.", "A real form can lie above another if it is made at high pressure or temperature. DFT can also misrank two forms, as r²SCAN puts rutile above anatase, and hcp Co above bcc.", "In our tests on oxides, the gap in r²SCAN with a U missed measured ones by 0.5 eV on average, and was about as often too wide as too narrow.", "r²SCAN+U can choose the wrong magnetic order, or give one to a crystal that really has none."], "caution": "The crystal's structure or ground state is in some doubt; see the notes after the results.", "values": {"sites": {"K1": {"Vzz_1e21_V_per_m2": -3.87, "asymmetry": 0.0, "isotope": "39K", "quadrupole_coupling_size_MHz": 5.65, "highest_NQR_line_MHz": 2.82}, "K2": {"Vzz_1e21_V_per_m2": 5.98, "asymmetry": 0.0, "isotope": "39K", "quadrupole_coupling_size_MHz": 8.72, "highest_NQR_line_MHz": 4.36}, "Mn": {"Vzz_1e21_V_per_m2": 0.76, "asymmetry": 0.0, "Vzz_axis": "along c", "isotope": "55Mn", "quadrupole_coupling_size_MHz": 6.09, "highest_NQR_line_MHz": 1.83}, "O": {"Vzz_1e21_V_per_m2": 7.66, "asymmetry": 0.27, "isotope": "17O", "quadrupole_coupling_size_MHz": 4.74, "highest_NQR_line_MHz": 1.4}}}, "structure": {"cell": {"a": 6.497, "c": 6.925}, "sites": [["K", "2a", 0, 0, 0], ["K", "4d", 0, 0.5, 0.25], ["Mn", "2b", 0, 0, 0.5], ["O", "8i", 0.1516, 0.1516, 0.3599]], "relaxed_in": "r²SCAN+U (U = 1.7 eV on Mn)", "starting_structure": "a calculated one from the Materials Project"}, "ground_state": {"method": "r²SCAN+U", "program": "dft", "energy_above_hull_meV_per_atom": 67, "magnetic_order": "antiferromagnetic"}, "notes_on_the_results": {"notes": ["By Löwdin's projections, Mn's d orbitals hold 5.10 electrons, and dxy + dx²−y² − (dxz + dyz)/2 − dz² is 0.00, with z along the axis of Vzz. These counts move charge from anions to cations, so they compare only between sites with like neighbours, and to about 0.03 electron. A positive imbalance makes Vzz more positive, but uneven p orbitals, which aren't counted, often outweigh it.", "The remaining notes are on the crystal's structure and ground state.", "The crystal lies 67 meV per atom above another structure of this formula, one built by analogy with a form of K₃CrO₄, in space group Pnma.", "The electrons with a U may settle in several states, and this is the lowest that a search found in this cell."]}, "run_times": {"this_property": ["r²SCAN+U single point with electric field gradients (16 atoms, 128 k-points, spin-polarised): 44 s on 4 vCPUs (AMD EPYC).", "r²SCAN+U single point (16 atoms, 128 k-points, spin-polarised): 55 s on 4 vCPUs (AMD EPYC).", "Together these used 6.6 vCPU-minutes."]}}